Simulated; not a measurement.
{"material": "amorphous Sb₃₆Ge₈Te₅₆", "nominal_atomic_percent": {"Ge": 8.0, "Sb": 36.0, "Te": 56.0}, "how_its_cells_were_made": "A learned potential (a NEP) cooled 6 melts of about 100 atoms (starting temperature 1200 K) at 0.7 to 6.3 K/ps, under 0.3 GPa, and another, PET-MAD, annealed them. VASP, in r²SCAN+rVV10 without spin, then relaxed each glass's atoms and volume at 0 K. The melts were cooled under a load, which was chosen to bring six trial glasses near their measured densities. So fast a quench leaves more disorder than a real glass has, and the composition may really crystallise or unmix.", "remarks": ["Some of these results are doubtful; see the notes after them."], "cell": "Number 3 of 5. One cell's values scatter about the glass's.", "atoms_in_the_cell": {"Ge": 8, "Sb": 36, "Te": 56}, "structure": {"method": "A learned potential's quench, last relaxed in r²SCAN+rVV10 by our DFT code.", "cubic_cell_side_angstrom": 15.094, "positions_angstrom": {"Ge": [[9.53, 6.06, 8.02], [12.26, 15.08, 7.99], [10.42, 6.69, 13.63], [4.63, 15.05, 9.27], [8.49, 11.74, 6.42], [0.63, 8.36, 13.68], [3.54, 6.0, 4.76], [10.2, 14.98, 6.36]], "Sb": [[4.52, 9.96, 6.43], [1.27, 4.42, 11.46], [1.04, 12.3, 7.44], [14.19, 13.67, 9.37], [0.39, 3.02, 3.04], [3.02, 14.77, 0.63], [0.43, 8.82, 5.33], [12.54, 3.32, 9.58], [7.11, 9.02, 11.41], [5.0, 2.85, 13.69], [5.49, 12.88, 1.96], [9.51, 11.28, 14.45], [6.72, 3.23, 3.68], [11.78, 7.15, 3.7], [3.23, 6.01, 0.65], [9.39, 3.29, 12.47], [5.56, 8.4, 4.18], [13.58, 14.9, 2.6], [7.93, 9.7, 3.14], [5.37, 6.38, 9.06], [6.01, 4.52, 6.22], [11.58, 14.8, 13.44], [0.85, 0.97, 9.35], [6.43, 0.08, 6.18], [1.69, 11.77, 12.18], [12.48, 10.83, 12.12], [1.69, 10.64, 1.36], [8.34, 7.24, 1.51], [3.77, 2.75, 6.85], [7.93, 7.21, 6.16], [2.38, 1.57, 13.57], [7.33, 14.74, 13.9], [12.34, 11.32, 6.15], [11.73, 7.75, 7.97], [11.76, 3.51, 1.55], [5.22, 12.37, 8.96]], "Te": [[0.16, 5.84, 13.8], [10.61, 8.46, 11.62], [15.0, 9.48, 11.4], [4.57, 1.38, 4.2], [14.33, 13.5, 12.17], [9.43, 5.35, 3.45], [5.72, 5.56, 1.92], [14.43, 9.72, 7.76], [12.98, 6.01, 6.09], [10.86, 1.08, 10.13], [0.23, 5.6, 9.14], [4.63, 12.97, 14.22], [11.92, 4.55, 13.3], [9.96, 3.64, 7.01], [11.79, 13.12, 0.57], [2.06, 11.14, 4.88], [9.89, 9.07, 5.25], [8.53, 13.92, 8.16], [14.36, 9.4, 0.52], [13.63, 5.54, 2.04], [13.3, 10.11, 3.76], [10.92, 8.22, 0.64], [13.92, 13.67, 5.81], [7.11, 9.55, 14.22], [2.72, 3.3, 1.37], [3.01, 9.41, 14.13], [11.66, 11.28, 9.53], [1.15, 0.36, 3.71], [6.55, 1.55, 11.74], [2.94, 7.57, 6.97], [7.51, 2.73, 7.94], [9.58, 13.15, 12.2], [6.01, 1.34, 0.77], [8.44, 0.88, 4.38], [2.81, 10.96, 9.56], [0.71, 13.06, 0.21], [12.98, 6.79, 10.33], [3.96, 3.97, 9.6], [8.14, 5.38, 14.04], [8.09, 5.81, 10.17], [14.35, 2.32, 11.6], [4.6, 7.65, 11.49], [8.3, 13.08, 1.33], [9.57, 1.44, 14.67], [10.36, 12.94, 4.64], [5.0, 10.05, 1.93], [6.22, 12.47, 5.06], [2.74, 14.71, 7.28], [1.63, 4.21, 5.67], [13.78, 2.06, 7.34], [12.05, 1.85, 3.95], [6.38, 11.8, 11.41], [6.98, 9.19, 7.98], [2.77, 14.81, 11.3], [1.95, 7.2, 2.86], [13.94, 1.8, 0.55]]}}, "density": {"method": "The volume that VASP's r²SCAN+rVV10 gave after the learned potential's quench.", "known_error": "It was about 4% under the measured density in 32 chalcogenide glasses and films.", "g_per_cm3": 5.85}, "thermal_conductivity": {"method": "Calculated by the harmonic theory of Allen and Feldman, in r²SCAN+rVV10 without spin, by our plane-wave PAW DFT code. That relaxed the cell's atoms again at its volume, to 0.003 eV/Å, and found its force constants by perturbation theory, at 300 eV and Γ. They were interpolated to 4×4×4 wavevectors. The long-ranged forces of the Born charges are left out in this cell, where the filled and empty levels at that k-point, which may be a defect's, lie within 0.5 eV, and the levels there are smeared by 0.05 eV. A mode's diffusivity sums its couplings to the others by the heat flux, and we gave that sum's delta function a Gaussian's standard deviation of 0.27 meV, which is four spacings of the lower half of the modes. The modes have Bose–Einstein statistics, and the structure is frozen at every temperature. Anharmonicity, the long free paths of sound waves, any electrons' heat and a film's interfaces are left out.", "known_error": "It usually reads low, and it failed its check on changes. For about 35 chalcogenide glasses and films at room temperature, it gave a median of about 0.75 of the measured value, and 0.6 to 1.15 for eight in ten. Most bulk selenides read about 0.7, as did Ge₂Sb₂Te₅, the best-measured film, while one laboratory's films and two Te-rich glasses mostly read high. It followed the changes among bulk Ge–Ga–Se glasses, but among like tellurides it did worse than assuming none. Other temperatures are unchecked, and many such glasses soften or crystallise below 600 K.", "at_300_k_w_per_m_k": 0.156, "along_x_y_and_z_at_300_k_w_per_m_k": [0.166, 0.16, 0.141], "by_temperature_w_per_m_k": {"100 K": 0.146, "150 K": 0.152, "200 K": 0.154, "250 K": 0.155, "300 K": 0.156, "400 K": 0.156, "500 K": 0.157, "600 K": 0.157}}, "notes_on_the_results": {"remarks": ["4 of the 6 melts showed Bragg peaks at first, and ended amorphous only when cooled again, faster.", "1 of the 6 melts ended with crystallites or stacked layers, and is left out."]}, "run_times": ["r²SCAN+rVV10 relaxation, perturbation theory and Allen–Feldman sums in our DFT code (100 atoms): 2,795 s on 16 vCPUs (AMD EPYC)."]}